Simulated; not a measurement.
{"property": "hyperfine couplings of a paramagnetic defect, as ESR and ENDOR would see them", "host": "α-quartz SiO₂", "formula": "SiO2", "defect": "P on a site of Si next to S on a site of O", "symbol": "P_Si–S_O", "charge": 0, "spin_S": "1/2", "method": "Every coupling is calculated by DFT, and not measured, in the plane-wave PAW program VASP 6.6.1 (a patched build), with the tensors as in Szász, Hornos, Marsman and Gali (Phys. Rev. B 88, 075202). Each is under its method's name: the screened hybrid HSE06; DD-PBE0, an unscreened hybrid with a share of 1/ε∞ = 0.417 of exact exchange (with ε∞ from r²SCAN in our DFT code); the meta-GGA r²SCAN; or the GGA PBEsol. With less exact exchange a trapped carrier tends to spread further. The cell has 144 sites, on r²SCAN's lattice from our DFT code, with the Γ point alone, a cutoff of 400 eV and the PAW files O, P_GW, S_GW and Si_GW. The starting structure and the spin came from an earlier search over sites, shapes and spins, in r²SCAN and HSE06 in our DFT code. HSE06 relaxed it at that spin, aiming at forces under 0.05 eV/Å. Each method was then made self-consistent at that one structure and spin, from HSE06's orbitals. The contact term includes VASP's perturbative term for the core's polarisation at O, which VASP finds with a GGA's potential in every method. It leaves out the frozen core's polarisation at P, S and Si. The calculation is scalar-relativistic, with no spin–orbit coupling, and so has no g shift and no orbital term. It has no vibrations either. Nuclear spins, moments and abundances are from EasySpin's table, after Stone (IAEA INDC(NDS)-0658 and 0650).", "lab_check": "For nuclei other than transition-metal guests' own, the method passed its check against 73 measured couplings of 45 centres: HSE06's median error in a coupling's size was 7%, with 65 within 30%. DD-PBE0's was 7%, r²SCAN's 10% and PBEsol's 19%. HSE06's median error in 16 measured quadrupole couplings' sizes was 8%, and 58 of 71 centres had the point group of their source's model. Signs weren't checked, and many of the measured values were read from abstracts or from others' tables. Another 8 measured centres have no finished calculation.", "known_error": "In tests in HSE06 on a few centres, the largest coupling of the atom with the most spin changed by up to 7% in a cell twice as large (5 centres, in SiC, AlN, Si₃N₄ and HfO₂), by up to 3% with a higher cutoff and finer grids (9 centres), and by under 1% when relaxed further (10). In the first two of those tests, weaker couplings changed by up to 11% and 6%. All of those were at the Γ point. For five more centres in smaller cells of InGaZnO₄, In₂O₃ and ZnO, three of them at a mean-value point, the higher cutoff and finer grids changed none by over 4%. In narrower gaps the spin reaches further, and the errors are larger: for Se⁺ in Si, in PBEsol, 512 sites on a mesh changed the nearest Si's coupling by about 20%, and a weaker one by over a factor of two. Each PAW file was tested on a few small radicals or free ions, against all-electron X2C in PySCF in the same functional, with the coupling's operator by our own code. Each isotope below has VASP's error in a for the worst test with s-like spin, and for the worst with pure p or d spin, whose a comes from polarisation alone, where there was such a test. Those errors are percentages of the all-electron HSE06 value, and a positive one lies on the side away from zero. With p or d spin, much of r²SCAN's and PBEsol's difference from HSE06 in a is this error in the core's treatment, so b and the atoms' spins compare the functionals more fairly. The field gradients weren't tested in that way. Quadrupole couplings of B, Zn, Ga, Ge and In may be somewhat off. Searching 61 defects again, with three times the random moves, found a lower state at 7 of their 183 stable charges (4%).", "definitions": "Couplings are for H = S·A·I, with the state's whole spin S, and include the sign of the isotope's magnetic moment. The isotropic part a is the contact term. The axial part b is half of the dipolar principal value of largest size, so an axial tensor has a + 2b along its axis and a − b across it. At g = 2, 28.0 MHz splits a line by 1 mT. Vzz is the electric field gradient's principal value of largest size, and η is |Vxx − Vyy|/|Vzz|. In the methods other than HSE06, b and Vzz are from the principal values whose axes lie nearest to HSE06's. An atom's spin is the net spin, in electrons, of all the space that is nearer to it than to any other atom, so a vacancy's is shared among its neighbours. The parts by angular momentum are those within its PAW sphere, which misses much of a diffuse orbital and can take in some of a neighbour's. Places are in Å from the defect's middle. They and the axes are in the Cartesian frame of the primitive cell below. A small v is a vacancy.", "notes": ["In the search this charge was never the lowest, at any Fermi level in the gap, so it would be seen only out of equilibrium, as after light or irradiation."], "structure_in_HSE06": {"in_words": "One S lies 0.81 Å from a 2-fold site of O, with 1 Si at 2.06 Å and 1 P at 2.23 Å. One P lies on a 4-fold site of Si, with 3 O at 1.59 to 1.63 Å and 1 S at 2.23 Å. Those two atoms are 2.23 Å apart.", "atoms_as_element_x_y_z_spin": ["S -0.43 -0.70 0.75 0.35", "P 0.43 0.70 -0.75 0.40", "O 1.88 0.87 -0.10 0.01", "O 0.65 -0.37 -1.90 0.01", "O 0.40 2.06 -1.65 0.15", "Si -2.19 0.26 1.25 0.01"]}, "spin_on_all_atoms_by_element": {"HSE06": {"O": 0.23, "P": 0.4, "S": 0.35, "Si": 0.02}, "DD-PBE0": {"O": 0.23, "P": 0.4, "S": 0.35, "Si": 0.01}, "r²SCAN": {"O": 0.24, "P": 0.41, "S": 0.34, "Si": 0.02}, "PBEsol": {"O": 0.25, "P": 0.39, "S": 0.33, "Si": 0.02}}, "isotopes": {"³¹P": {"I": "1/2", "γ/2π_MHz/T": 17.251, "natural_abundance_percent": 100.0, "tests_on_radicals": {"with s-like spin": {"all_electron_a_in_HSE06_MHz": 1159, "VASP's_error_percent": {"HSE06": 2, "r²SCAN": -4, "PBEsol": 3}}, "with pure p spin": {"all_electron_a_in_HSE06_MHz": 131, "VASP's_error_percent": {"HSE06": 14, "r²SCAN": -21, "PBEsol": 31}}, "VASP's_error_in_b_in_HSE06_percent": -1}}, "³³S": {"I": "3/2", "γ/2π_MHz/T": 3.272, "Q_barn": -0.0678, "natural_abundance_percent": 0.76, "tests_on_radicals": {"with s-like spin": {"all_electron_a_in_HSE06_MHz": 230, "VASP's_error_percent": {"HSE06": 1, "r²SCAN": -3, "PBEsol": 3}}, "with pure p spin": {"all_electron_a_in_HSE06_MHz": 34.3, "VASP's_error_percent": {"HSE06": -1, "r²SCAN": -18, "PBEsol": 18}}, "VASP's_error_in_b_in_HSE06_percent": 0}}, "¹⁷O": {"I": "5/2", "γ/2π_MHz/T": -5.774, "Q_barn": -0.0256, "natural_abundance_percent": 0.038, "tests_on_radicals": {"with s-like spin": {"all_electron_a_in_HSE06_MHz": -275, "VASP's_error_percent": {"HSE06": 3, "r²SCAN": 15, "PBEsol": 6}}, "with pure p spin": {"all_electron_a_in_HSE06_MHz": -58.8, "VASP's_error_percent": {"HSE06": 5, "r²SCAN": 69, "PBEsol": 19}}, "VASP's_error_in_b_in_HSE06_percent": 2}}, "²⁹Si": {"I": "1/2", "γ/2π_MHz/T": -8.465, "natural_abundance_percent": 4.6832, "tests_on_radicals": {"with s-like spin": {"all_electron_a_in_HSE06_MHz": -416, "VASP's_error_percent": {"HSE06": 1, "r²SCAN": -5, "PBEsol": 2}}, "with pure p spin": {"all_electron_a_in_HSE06_MHz": -145, "VASP's_error_percent": {"HSE06": 3, "r²SCAN": -15, "PBEsol": 8}}, "VASP's_error_in_b_in_HSE06_percent": -1}}}, "about_the_shells": "No symmetry was imposed on the runs. The approximate point group has those of the crystal's operations that keep the nearby atoms within 0.07 Å (0.2 Å in a flexible network, if its bonds match), and the main spins and their couplings within 15%, in HSE06 or on a mesh if one was run. Spins and tensors are averaged over it, since the supercell and its k-point often have less symmetry than the defect. Where they split like nuclei by more than that, the group found is too low. A shell is the nuclei of one element that lie about as far from the defect's middle and whose principal values match within about 5% of the largest, by symmetry or by chance. Its values are their mean, and its place, neighbours and axis are those of one of them. Only the defect's own atoms, those with the most spin and the most strongly coupled are given, and none that lies nearly as close to the defect's image in the next cell. The values are for one frozen structure, whose spin can be gathered on fewer atoms than ESR finds. A real centre that hops or tunnels between like distortions shows their average, and one on another of the host's sites may differ.", "approximate_point_group": "C1", "shells": [{"nucleus": "³¹P", "count": 1, "role": "the defect's own and the one with the most spin in HSE06", "place_Å": "0.43 0.70 -0.75", "neighbours": "3 O at 1.59 to 1.63 Å and 1 S at 2.23 Å", "spin_on_each_atom": {"HSE06": 0.4, "DD-PBE0": 0.404, "r²SCAN": 0.407, "PBEsol": 0.387}, "spin_in_its_sphere_in_HSE06": {"s": 0.122, "p": 0.13, "d": 0.032}, "isotropic_a_MHz": {"HSE06": 2753, "DD-PBE0": 2800, "r²SCAN": 2775, "PBEsol": 2675}, "axial_b_MHz": {"HSE06": 112, "DD-PBE0": 120, "r²SCAN": 111, "PBEsol": 95.5}, "principal_values_in_HSE06_MHz": [2976, 2667, 2615], "axis_of_b_in_HSE06": "0.89 -0.32 -0.33"}, {"nucleus": "³³S", "count": 1, "role": "the defect's own", "place_Å": "-0.43 -0.70 0.75", "from_the_nearest_atom_with_the_most_spin_Å": 2.23, "neighbours": "1 Si at 2.06 Å and 1 P at 2.23 Å", "spin_on_each_atom": {"HSE06": 0.348, "DD-PBE0": 0.354, "r²SCAN": 0.339, "PBEsol": 0.335}, "spin_in_its_sphere_in_HSE06": {"s": 0.012, "p": 0.226, "d": 0.004}, "isotropic_a_MHz": {"HSE06": 34.5, "DD-PBE0": 39.0, "r²SCAN": 46.5, "PBEsol": 33.9}, "axial_b_MHz": {"HSE06": 39.2, "DD-PBE0": 40.2, "r²SCAN": 37.6, "PBEsol": 36.7}, "principal_values_in_HSE06_MHz": [113, -4.77, -4.57], "axis_of_b_in_HSE06": "0.26 0.73 -0.63", "quadrupole_coupling_eQVzz/h_MHz": {"HSE06": 24.5, "DD-PBE0": 24.8, "r²SCAN": 23.3, "PBEsol": 23.3}, "η_in_HSE06": 0.37}, {"nucleus": "¹⁷O", "count": 1, "place_Å": "0.40 2.06 -1.65", "from_the_nearest_atom_with_the_most_spin_Å": 1.63, "neighbours": "1 P at 1.63 Å and 1 Si at 1.64 Å", "spin_on_each_atom": {"HSE06": 0.147, "DD-PBE0": 0.147, "r²SCAN": 0.15, "PBEsol": 0.148}, "spin_in_its_sphere_in_HSE06": {"s": 0.01, "p": 0.114}, "isotropic_a_MHz": {"HSE06": -90.2, "DD-PBE0": -94.7, "r²SCAN": -98.2, "PBEsol": -85.5}, "core's_part_of_a_in_HSE06_MHz": 19.9, "axial_b_MHz": {"HSE06": -25.9, "DD-PBE0": -26.2, "r²SCAN": -26.7, "PBEsol": -24.8}, "principal_values_in_HSE06_MHz": [-142, -65.4, -63.3], "axis_of_b_in_HSE06": "-0.52 -0.52 0.68", "quadrupole_coupling_eQVzz/h_MHz": {"HSE06": -6.0, "DD-PBE0": -6.15, "r²SCAN": -5.77, "PBEsol": -5.65}, "η_in_HSE06": 0.54}, {"nucleus": "¹⁷O", "count": 1, "place_Å": "0.65 -0.37 -1.90", "from_the_nearest_atom_with_the_most_spin_Å": 1.59, "neighbours": "1 P at 1.59 Å and 1 Si at 1.63 Å", "spin_on_each_atom": {"HSE06": 0.014, "DD-PBE0": 0.013, "r²SCAN": 0.013, "PBEsol": 0.016}, "spin_in_its_sphere_in_HSE06": {"s": 0.002, "p": 0.005}, "isotropic_a_MHz": {"HSE06": -21.0, "DD-PBE0": -18.0, "r²SCAN": -23.6, "PBEsol": -27.0}, "core's_part_of_a_in_HSE06_MHz": 0.54, "axial_b_MHz": {"HSE06": -2.25, "DD-PBE0": -2.25, "r²SCAN": -2.25, "PBEsol": -2.26}, "principal_values_in_HSE06_MHz": [-25.5, -19.2, -18.3], "axis_of_b_in_HSE06": "-0.67 0.73 0.13", "quadrupole_coupling_eQVzz/h_MHz": {"HSE06": -7.63, "DD-PBE0": -7.78, "r²SCAN": -7.45, "PBEsol": -7.22}, "η_in_HSE06": 0.28}, {"nucleus": "²⁹Si", "count": 1, "place_Å": "1.51 -1.64 -2.46", "from_the_nearest_atom_with_the_most_spin_Å": 3.09, "neighbours": "4 O at 1.61 to 1.63 Å", "spin_on_each_atom": {"HSE06": 0.004, "DD-PBE0": 0.003, "r²SCAN": 0.004, "PBEsol": 0.005}, "spin_in_its_sphere_in_HSE06": {"s": 0.002, "p": 0.002}, "isotropic_a_MHz": {"HSE06": -16.8, "DD-PBE0": -14.6, "r²SCAN": -17.9, "PBEsol": -21.9}, "axial_b_MHz": {"HSE06": -1.02, "DD-PBE0": -0.97, "r²SCAN": -1.02, "PBEsol": -1.09}, "principal_values_in_HSE06_MHz": [-18.8, -15.8, -15.7], "axis_of_b_in_HSE06": "-0.40 0.79 0.47"}, {"nucleus": "¹⁷O", "count": 1, "place_Å": "1.88 0.87 -0.10", "from_the_nearest_atom_with_the_most_spin_Å": 1.59, "neighbours": "1 P at 1.59 Å and 1 Si at 1.64 Å", "spin_on_each_atom": {"HSE06": 0.014, "DD-PBE0": 0.013, "r²SCAN": 0.014, "PBEsol": 0.017}, "spin_in_its_sphere_in_HSE06": {"s": 0.001, "p": 0.007}, "isotropic_a_MHz": {"HSE06": -10.6, "DD-PBE0": -8.79, "r²SCAN": -12.3, "PBEsol": -14.0}, "core's_part_of_a_in_HSE06_MHz": 1.19, "axial_b_MHz": {"HSE06": -2.9, "DD-PBE0": -2.9, "r²SCAN": -2.78, "PBEsol": -2.88}, "principal_values_in_HSE06_MHz": [-16.4, -8.4, -6.97], "axis_of_b_in_HSE06": "0.76 -0.65 -0.01", "quadrupole_coupling_eQVzz/h_MHz": {"HSE06": -7.41, "DD-PBE0": -7.56, "r²SCAN": -7.21, "PBEsol": -7.01}, "η_in_HSE06": 0.13}, {"nucleus": "²⁹Si", "count": 1, "place_Å": "-2.19 0.26 1.25", "from_the_nearest_atom_with_the_most_spin_Å": 3.32, "neighbours": "3 O at 1.61 to 1.62 Å and 1 S at 2.06 Å", "spin_on_each_atom": {"HSE06": 0.008, "DD-PBE0": 0.008, "r²SCAN": 0.007, "PBEsol": 0.01}, "spin_in_its_sphere_in_HSE06": {"s": 0.001, "p": 0.001, "d": 0.001}, "isotropic_a_MHz": {"HSE06": -9.93, "DD-PBE0": -9.24, "r²SCAN": -9.93, "PBEsol": -11.2}, "axial_b_MHz": {"HSE06": -1.7, "DD-PBE0": -1.69, "r²SCAN": -1.83, "PBEsol": -1.71}, "principal_values_in_HSE06_MHz": [-13.3, -8.32, -8.14], "axis_of_b_in_HSE06": "0.76 0.07 -0.64"}, {"nucleus": "¹⁷O", "count": 1, "place_Å": "0.60 -2.95 2.38", "from_the_nearest_atom_with_the_most_spin_Å": 4.81, "neighbours": "2 Si at 1.61 Å", "spin_on_each_atom": {"HSE06": 0.016, "DD-PBE0": 0.016, "r²SCAN": 0.017, "PBEsol": 0.018}, "spin_in_its_sphere_in_HSE06": {"s": 0.001, "p": 0.007}, "isotropic_a_MHz": {"HSE06": -8.8, "DD-PBE0": -8.51, "r²SCAN": -10.1, "PBEsol": -10.2}, "core's_part_of_a_in_HSE06_MHz": 1.05, "axial_b_MHz": {"HSE06": -1.63, "DD-PBE0": -1.57, "r²SCAN": -1.78, "PBEsol": -1.75}, "principal_values_in_HSE06_MHz": [-12.1, -7.19, -7.17], "axis_of_b_in_HSE06": "-0.52 0.73 -0.45", "quadrupole_coupling_eQVzz/h_MHz": {"HSE06": -5.63, "DD-PBE0": -5.73, "r²SCAN": -5.41, "PBEsol": -5.32}, "η_in_HSE06": 0.27}], "agreement_between_methods": {"about": "Each is against HSE06. The overlap is 1 − Σ|s − s′|/Σ(|s| + |s′|) over all atoms, and is 1 where their spins are the same. The counts and the mean are over the shells above that have a principal value of 5 MHz or more in HSE06, and the mean is of the changes' sizes, in the principal value whose axis lies nearest to that of HSE06's largest.", "DD-PBE0": {"overlap_of_the_atoms'_spins": 0.99, "shells_with_the_same_sign_of_a": "8 of 8", "same_strongest_shell": true, "mean_change_in_the_largest_principal_value_percent": 7}, "r²SCAN": {"overlap_of_the_atoms'_spins": 0.99, "shells_with_the_same_sign_of_a": "8 of 8", "same_strongest_shell": true, "mean_change_in_the_largest_principal_value_percent": 7}, "PBEsol": {"overlap_of_the_atoms'_spins": 0.97, "shells_with_the_same_sign_of_a": "8 of 8", "same_strongest_shell": true, "mean_change_in_the_largest_principal_value_percent": 14}}, "host_crystal": {"space_group": "P3_221", "primitive_cell_Å": ["4.9192 0.0000 0.0000", "-2.4596 4.2602 0.0000", "0.0000 0.0000 5.4160"], "supercell_matrix": [[-2, 1, 0], [-2, -3, 0], [2, 1, 2]], "nearest_image_Å": 13}, "run_times": ["a rough start in PBEsol or PBEsol+U, an HSE06 relaxation, and the couplings in HSE06 and then in the three other methods, in VASP (144 atoms): 4,218 s on 16 vCPUs (Intel Xeon)."]}